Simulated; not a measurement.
{"formula": "Ba2YIrO6", "space_group": "Fm-3m", "property": "phonon spectrum", "method": {"name": "harmonic phonons by finite displacements in r²SCAN", "program": "The DFT code for the forces and phonopy 4.13 for the interpolation, with our own scripts for the force constants and sums", "known_error": "In our tests on crystals that r²SCAN makes magnetic metals, the highest optical frequency at Γ, without any longitudinal shift, was typically 4% from the measured one and at worst 19% (12 crystals), but it gave a stable ferromagnet (hcp Co) a large imaginary mode in two programs."}, "notes": ["The force constants are from frozen waves at 3 distinct wavevectors, on a superlattice that is at least 11 Å across.", "The electrons are smeared by 0.15 eV, which weakens any anomaly that comes from the Fermi surface.", "The sums over the modes are given whether or not the crystal survives to each temperature, and leave out anharmonicity, thermal expansion, the electrons' part and the spins' part.", "The k-points can move a metal's low modes far: in our tests a denser mesh raised one by half in one metal, and made a large imaginary one real in another.", "The spectrum is that of this magnetic state, and weak moments that the real metal lacks could hide an instability.", "An instability that the Fermi surface causes between the calculated wavevectors could be missed, as could a weak one to a uniform strain.", "The Debye temperature is that of a Debye spectrum with the same mean frequency, and can lie far from the usual one, which rests on the sound waves.", "The dispersion's lines are in the reciprocal axes of the conventional cell, and run from Γ up to the wave that doubles the primitive cell. A point with * is interpolated, which is least sure for the lowest branches, and can make a real mode imaginary.", "The values leave out spin–orbit coupling.", "The remaining notes are on the crystal's structure and ground state.", "Without a U, r²SCAN can turn an insulating oxide or halide with moments into a metal.", "The magnetic orders were compared without spin–orbit coupling, which is strong on Ir, and can change which is lowest.", "r²SCAN can give a metal moments that are too large, or that the real one lacks, and can choose the wrong order."], "caution": "Some of these results are doubtful; see the notes after them.", "structure": {"cell": {"a": 8.356}, "sites": [["Ba", "8c", 0.25, 0.25, 0.25], ["Y", "4a", 0, 0, 0], ["Ir", "4b", 0.5, 0.5, 0.5], ["O", "24e", 0.2649, 0, 0]], "relaxed_in": "r²SCAN", "starting_structure": "a calculated one from the Materials Project"}, "values": {"has_imaginary_modes": false, "highest_frequency_cm-1": 779, "optical_frequencies_at_gamma_cm-1": [81, 81, 81, 104, 104, 104, 106, 106, 106, 235, 235, 235, 290, 290, 290, 343, 343, 343, 344, 344, 344, 561, 561, 582, 582, 582, 779], "frequencies_at_zone_boundary_cm-1": {"X": [79, 81, 81, 85, 85, 107, 107, 110, 112, 131, 208, 216, 216, 222, 222, 296, 296, 308, 308, 312, 359, 359, 371, 384, 416, 564, 578, 578, 582, 716], "L": [80, 80, 88, 89, 89, 93, 132, 132, 151, 156, 156, 163, 206, 216, 216, 259, 307, 307, 316, 316, 348, 348, 358, 406, 507, 507, 598, 598, 599, 752]}, "dispersion_cm-1": {"(ζ, 0, 0)": {"ζ = 0": [0, 0, 0, 81, 81, 81, 104, 104, 104, 106, 106, 106, 235, 235, 235, 290, 290, 290, 343, 343, 343, 344, 344, 344, 561, 561, 581, 581, 581, 779], "ζ = 1/2*": [55, 55, 89, 92, 94, 97, 97, 108, 108, 139, 155, 155, 212, 230, 230, 288, 288, 300, 320, 320, 359, 359, 364, 375, 482, 557, 585, 585, 601, 749], "ζ = 1": [79, 81, 81, 85, 85, 107, 107, 110, 112, 131, 208, 216, 216, 222, 222, 296, 296, 308, 308, 312, 359, 359, 371, 384, 416, 564, 578, 578, 582, 716]}, "(ζ, ζ, 0)": {"ζ = 0": [0, 0, 0, 81, 81, 81, 104, 104, 104, 106, 106, 106, 235, 235, 235, 290, 290, 290, 343, 343, 343, 344, 344, 344, 561, 561, 581, 581, 581, 779], "ζ = 1/2*": [71, 73, 86, 93, 95, 97, 113, 128, 150, 151, 158, 159, 210, 214, 228, 279, 289, 316, 317, 329, 331, 341, 388, 393, 495, 502, 589, 598, 598, 746], "ζ = 1": [79, 81, 81, 85, 85, 107, 107, 110, 112, 131, 208, 216, 216, 222, 222, 296, 296, 308, 308, 312, 359, 359, 371, 384, 416, 564, 578, 578, 582, 716]}, "(ζ, ζ, ζ)": {"ζ = 0": [0, 0, 0, 81, 81, 81, 104, 104, 104, 106, 106, 106, 235, 235, 235, 290, 290, 290, 343, 343, 343, 344, 344, 344, 561, 561, 581, 581, 581, 779], "ζ = 1/4*": [54, 54, 82, 95, 99, 99, 116, 116, 117, 122, 127, 127, 225, 225, 228, 277, 298, 298, 327, 327, 344, 349, 349, 382, 533, 533, 592, 592, 596, 761], "ζ = 1/2": [80, 80, 88, 89, 89, 93, 132, 132, 151, 156, 156, 163, 206, 216, 216, 259, 307, 307, 316, 316, 348, 348, 358, 406, 507, 507, 598, 598, 599, 752]}}, "density_of_states": {"bin_width_cm-1": 40, "percent_of_modes": [0, 6, 19, 11, 4, 11, 1, 12, 10, 5, 3, 1, 3, 2, 9, 1, 0, 0, 3, 0]}, "mean_frequency_cm-1": 284, "mean_frequency_by_element_cm-1": {"Ba": 93, "Y": 204, "Ir": 204, "O": 374}, "debye_temperature_of_the_mean_frequency_K": 544, "widest_gap_cm-1": 115, "branch_groups": [{"branches": 15, "range_cm-1": [0, 235], "kinetic_energy_percent": {"Ba": 40, "O": 26, "Y": 19, "Ir": 15}}, {"branches": 11, "range_cm-1": [259, 564], "kinetic_energy_percent": {"O": 93}}, {"branches": 3, "range_cm-1": [578, 601], "kinetic_energy_percent": {"O": 95}}, {"branches": 1, "range_cm-1": [716, 779], "kinetic_energy_percent": {"O": 97}}], "zero_point_energy_meV_per_atom": 52.8, "vibrational_free_energy_meV_per_atom": {"50 K": 52, "100 K": 50, "200 K": 37, "298 K": 15, "600 K": -91, "1000 K": -288}, "vibrational_entropy_J_per_K_mol_atoms": {"50 K": 2.3, "100 K": 7.6, "200 K": 17.5, "298 K": 25.1, "600 K": 40.8, "1000 K": 53.2}, "isochoric_heat_capacity_J_per_K_mol_atoms": {"50 K": 4.9, "100 K": 10.8, "200 K": 17.6, "298 K": 20.7, "600 K": 23.7, "1000 K": 24.5}, "isochoric_specific_heat_at_298_K_J_per_g_K": 0.318, "mean_on_site_force_constant_N_per_m": {"Ba": 78, "Y": 236, "Ir": 690, "O": 159}, "rms_displacement_along_one_axis_at_298_K_Å": {"Ba": 0.086, "Y": 0.059, "Ir": 0.051, "O": 0.092}, "rms_displacement_along_one_axis_at_0_K_Å": {"Ba": 0.038, "Y": 0.033, "Ir": 0.025, "O": 0.061}}, "ground_state": {"method": "r²SCAN", "program": "dft", "energy_above_hull_meV_per_atom": 0, "magnetic_order": "ferromagnetic"}, "notes_on_the_results": {"notes": ["The zone's boundary is listed only where a wave doubles the cell. The softest mode there has 100% of its kinetic energy on Ba, and moves the atoms mostly along the wavevector. Ba moves furthest.", "It's calculated as a metal, without LO–TO splitting, so if the real crystal has a gap, the top of each band of modes may be too low.", "The forces are those of its calculated ferromagnetic order at 0 K.", "The remaining notes are on the crystal's structure and ground state.", "The Ir ions lie on a symmetry axis and, by a rough count from the net moment, may have their d level partly filled. Uniform strains that split it led to no clearly lower state, but no run started from a Jahn–Teller distortion that alternates from ion to ion. So r²SCAN could have missed a gap that needs such a distortion, or an order of the orbitals or charges.", "By the formula's charges, its Ir has four 5d electrons, and in an octahedron spin–orbit coupling usually leaves such an ion with no moment (J = 0). So the real crystal may well have no moments on Ir, and no order of them. In our tests K₂OsBr₆ and Ba₂YIrO₆ kept their moments even with the coupling, though both are really non-magnetic (Warzanowski et al., doi:10.1103/PhysRevB.108.125120, 2023; and Hammerath et al., arXiv:1707.06027, 2017)."]}, "run_times": {"this_property": ["r²SCAN single point (10 atoms, 864 k-points, spin-polarised): 30 s on 4 vCPUs (AMD EPYC).", "r²SCAN single point, 12 runs (spin-polarised): from 58 s (10 atoms, 864 k-points) to 1.8 min (20 atoms, 432 k-points) on 16 vCPUs (AMD EPYC), summing to 18 min.", "phonopy, phonon spectrum and thermal properties from given force constants (10 atoms): 2 s on 4 vCPUs (Intel Xeon).", "phonopy, phonon density of states from given force constants (10 atoms): 2 s on 4 vCPUs (Intel Xeon).", "phonopy, phonon dispersion from given force constants (10 atoms): 2 s on 4 vCPUs (Intel Xeon).", "Together these used 4.9 vCPU-hours."]}}